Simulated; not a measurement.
{"formula": "Ca5FeSi6O18", "space_group": "P-1", "property": "Raman spectrum", "method": {"name": "harmonic modes at Γ, from force constants by displacements in r²SCAN+U, and Raman tensors by perturbation theory in PBEsol, with Placzek's formula for a powder's areas at 532 nm and 300 K, off resonance", "program": "The DFT code, with our own scripts for the modes, their symmetries and their areas", "known_error": "In our tests on 11 magnets with a gap, ten of them with a U, half of 62 measured Raman lines were met within 1.2%, and nine in ten within 3.8%."}, "notes": ["Strongest means of largest area. Widths aren't calculated, and a narrow line may stand taller.", "At third order the DFT code takes a magnet only in a GGA without a U, whose gap is usually far too narrow, and the response may then be several times too large.", "Only a few kinds of bond are examined in naming a mode's motion, so it may also stretch others.", "Scattering by magnons is left out.", "The remaining notes are on the crystal's structure and ground state.", "In our tests on oxides, the gap in r²SCAN with a U missed measured ones by 0.5 eV on average, and was about as often too wide as too narrow.", "r²SCAN+U can choose the wrong magnetic order, or give one to a crystal that really has none."], "caution": "Some of these results are doubtful; see the notes after them.", "values": {"lines_allowed_by_symmetry": 42, "strongest_line_cm-1": null, "strongest_line_percent_of_area": null, "strongest_line_efficiency_1e-9_per_cm_per_sr": null, "total_efficiency_1e-9_per_cm_per_sr": null, "lines": [{"frequency_cm-1": 96, "symmetry": "Ag", "area_percent_of_strongest": null, "kinetic_energy_and_motion": "O 58%, Ca 22%, Si 20%"}, {"frequency_cm-1": 109, "symmetry": "Ag", "area_percent_of_strongest": null, "kinetic_energy_and_motion": "O 71%, Ca 18%"}, {"frequency_cm-1": 120, "symmetry": "Ag", "area_percent_of_strongest": null, "kinetic_energy_and_motion": "O 51%, Ca 29%, Si 19%"}, {"frequency_cm-1": 124, "symmetry": "Ag", "area_percent_of_strongest": null, "kinetic_energy_and_motion": "O 39%, Ca 34%, Si 27%"}, {"frequency_cm-1": 147, "symmetry": "Ag", "area_percent_of_strongest": null, "kinetic_energy_and_motion": "O 63%, Ca 24%"}, {"frequency_cm-1": 156, "symmetry": "Ag", "area_percent_of_strongest": null, "kinetic_energy_and_motion": "O 61%, Si 21%, Ca 18%"}, {"frequency_cm-1": 169, "symmetry": "Ag", "area_percent_of_strongest": null, "kinetic_energy_and_motion": "O 52%, Ca 35%"}, {"frequency_cm-1": 179, "symmetry": "Ag", "area_percent_of_strongest": null, "kinetic_energy_and_motion": "Ca 47%, O 37%, Si 16%"}, {"frequency_cm-1": 187, "symmetry": "Ag", "area_percent_of_strongest": null, "kinetic_energy_and_motion": "O 59%, Ca 33%"}, {"frequency_cm-1": 214, "symmetry": "Ag", "area_percent_of_strongest": null, "kinetic_energy_and_motion": "Ca 61%, O 29%"}, {"frequency_cm-1": 239, "symmetry": "Ag", "area_percent_of_strongest": null, "kinetic_energy_and_motion": "O 55%, Ca 36%"}, {"frequency_cm-1": 247, "symmetry": "Ag", "area_percent_of_strongest": null, "kinetic_energy_and_motion": "O 46%, Ca 43%"}, {"frequency_cm-1": 254, "symmetry": "Ag", "area_percent_of_strongest": null, "kinetic_energy_and_motion": "O 66%, Ca 21%"}, {"frequency_cm-1": 259, "symmetry": "Ag", "area_percent_of_strongest": null, "kinetic_energy_and_motion": "O 61%, Ca 33%"}, {"frequency_cm-1": 279, "symmetry": "Ag", "area_percent_of_strongest": null, "kinetic_energy_and_motion": "O 69%, Ca 21%"}, {"frequency_cm-1": 297, "symmetry": "Ag", "area_percent_of_strongest": null, "kinetic_energy_and_motion": "O 63%, Ca 30%"}, {"frequency_cm-1": 322, "symmetry": "Ag", "area_percent_of_strongest": null, "kinetic_energy_and_motion": "O 73%, Ca 16%"}, {"frequency_cm-1": 327, "symmetry": "Ag", "area_percent_of_strongest": null, "kinetic_energy_and_motion": "O 81%"}, {"frequency_cm-1": 344, "symmetry": "Ag", "area_percent_of_strongest": null, "kinetic_energy_and_motion": "O 67%, Ca 24%"}, {"frequency_cm-1": 348, "symmetry": "Ag", "area_percent_of_strongest": null, "kinetic_energy_and_motion": "O 83%"}, {"frequency_cm-1": 391, "symmetry": "Ag", "area_percent_of_strongest": null, "kinetic_energy_and_motion": "O 76%, Si 18%"}, {"frequency_cm-1": 400, "symmetry": "Ag", "area_percent_of_strongest": null, "kinetic_energy_and_motion": "O 91%"}, {"frequency_cm-1": 411, "symmetry": "Ag", "area_percent_of_strongest": null, "kinetic_energy_and_motion": "O 71%, Si 24%"}, {"frequency_cm-1": 441, "symmetry": "Ag", "area_percent_of_strongest": null, "kinetic_energy_and_motion": "O 83%"}, {"frequency_cm-1": 459, "symmetry": "Ag", "area_percent_of_strongest": null, "kinetic_energy_and_motion": "O 63%, Si 34%"}, {"frequency_cm-1": 465, "symmetry": "Ag", "area_percent_of_strongest": null, "kinetic_energy_and_motion": "O 67%, Si 31%"}, {"frequency_cm-1": 480, "symmetry": "Ag", "area_percent_of_strongest": null, "kinetic_energy_and_motion": "O 71%, Si 28%"}, {"frequency_cm-1": 502, "symmetry": "Ag", "area_percent_of_strongest": null, "kinetic_energy_and_motion": "O 78%, Si 20%"}, {"frequency_cm-1": 509, "symmetry": "Ag", "area_percent_of_strongest": null, "kinetic_energy_and_motion": "O 77%, Si 20%"}, {"frequency_cm-1": 574, "symmetry": "Ag", "area_percent_of_strongest": null, "kinetic_energy_and_motion": "O 76%, Si 20%"}, {"frequency_cm-1": 638, "symmetry": "Ag", "area_percent_of_strongest": null, "kinetic_energy_and_motion": "O 71%, Si 28%"}, {"frequency_cm-1": 690, "symmetry": "Ag", "area_percent_of_strongest": null, "kinetic_energy_and_motion": "Si 69%, O 31%"}, {"frequency_cm-1": 715, "symmetry": "Ag", "area_percent_of_strongest": null, "kinetic_energy_and_motion": "Si 57%, O 43%"}, {"frequency_cm-1": 883, "symmetry": "Ag", "area_percent_of_strongest": null, "kinetic_energy_and_motion": "O 68%, Si 32%; stretches Si–O"}, {"frequency_cm-1": 894, "symmetry": "Ag", "area_percent_of_strongest": null, "kinetic_energy_and_motion": "O 67%, Si 33%; stretches Si–O"}, {"frequency_cm-1": 942, "symmetry": "Ag", "area_percent_of_strongest": null, "kinetic_energy_and_motion": "O 79%, Si 21%; stretches Si–O"}, {"frequency_cm-1": 964, "symmetry": "Ag", "area_percent_of_strongest": null, "kinetic_energy_and_motion": "O 69%, Si 31%; stretches Si–O"}, {"frequency_cm-1": 1003, "symmetry": "Ag", "area_percent_of_strongest": null, "kinetic_energy_and_motion": "O 57%, Si 43%; stretches Si–O"}, {"frequency_cm-1": 1008, "symmetry": "Ag", "area_percent_of_strongest": null, "kinetic_energy_and_motion": "O 68%, Si 32%; stretches Si–O"}, {"frequency_cm-1": 1022, "symmetry": "Ag", "area_percent_of_strongest": null, "kinetic_energy_and_motion": "O 66%, Si 34%; stretches Si–O"}, {"frequency_cm-1": 1042, "symmetry": "Ag", "area_percent_of_strongest": null, "kinetic_energy_and_motion": "O 58%, Si 42%; stretches Si–O"}, {"frequency_cm-1": 1087, "symmetry": "Ag", "area_percent_of_strongest": null, "kinetic_energy_and_motion": "O 85%, Si 15%; stretches Si–O"}], "optical_modes_by_where_symmetry_allows_them": {"Raman": "42Ag", "infrared": "45Au"}, "mean_electronic_permittivity_in_PBEsol": null}, "structure": {"cell": {"a": 7.253, "b": 7.854, "c": 7.865, "alpha": 88.86, "beta": 62.75, "gamma": 76.49}, "sites": [["Ca", "1a", 0, 0, 0], ["Ca", "2i", 0.2051, 0.7012, 0.2544], ["Ca", "2i", 0.3087, 0.3003, 0.7491], ["Fe", "1d", 0.5, 0, 0], ["Si", "2i", 0.0335, 0.3104, 0.2268], ["Si", "2i", 0.2494, 0.1026, 0.4546], ["Si", "2i", 0.4109, 0.6936, 0.7633], ["O", "2i", 0.0221, 0.5146, 0.2114], ["O", "2i", 0.0619, 0.2365, 0.4134], ["O", "2i", 0.1319, 0.0997, 0.6846], ["O", "2i", 0.1934, 0.7268, 0.7391], ["O", "2i", 0.2143, 0.1808, 0.0368], ["O", "2i", 0.3423, 0.8112, 0.9589], ["O", "2i", 0.3622, 0.9275, 0.307], ["O", "2i", 0.4245, 0.2207, 0.4201], ["O", "2i", 0.4938, 0.5126, 0.2473]], "relaxed_in": "r²SCAN+U (U = 2.5 eV on Fe)", "starting_structure": "a calculated one from the Open Quantum Materials Database"}, "ground_state": {"method": "r²SCAN+U", "program": "dft", "energy_above_hull_meV_per_atom": 1, "magnetic_order": "ferromagnetic", "kind_of_order_is_decided_in_this_method": false}, "notes_on_the_results": {"notes": ["Those differ slightly, which adds to the error of any difference between the runs, and can by itself fail a check.", "The program's own bound on the numerical error of the Raman tensors, in PBEsol, stayed over a quarter of their largest entry on the meshes that were tried. That happens where the bands are light and the gap is narrow, and here the gap on the k-mesh is about 0.4 eV. So the lines' areas, the permittivity and any longitudinal frequency are unsettled, and nothing that rests on them counts as a value.", "By the unsettled areas, the line of largest area, at 964 cm⁻¹ and of symmetry Ag, has an efficiency of 28.8 × 10⁻⁹ per cm and steradian, and 20% of the area of all the lines. Together, they have 142 × 10⁻⁹ per cm and steradian.", "The line at 638 cm⁻¹ is 76% as strong as the strongest, so the calculation's error could make them change places.", "In the vibration at 964 cm⁻¹, with the largest move of an atom taken as 0.1 Å, the first-order changes of length include −0.04 to +0.14 Å for Si–O (1.59 to 1.67 Å long, and changing most at 1.62), −0.06 to −0.01 Å for Fe–O (2.12 to 2.27 Å long, and changing most at 2.18) and −0.08 to 0.00 Å for Ca–O (2.24 to 2.63 Å long, and changing most at 2.40).", "For the three strongest lines by the unsettled areas, the sites with at least 15% of the kinetic energy are: O6 (21%) and O5 (17%) in the Ag line at 964 cm⁻¹; O2 (22%) and O8 (20%) in the Ag line at 638 cm⁻¹; O7 (21%) and O1 (19%) in the Ag line at 322 cm⁻¹. An element's sites are numbered in the structure's order.", "The Raman tensors hadn't settled with the k-points and the real-space grids. The DFT code bounds their error by 34% of the largest entry, and a strength goes as their square.", "With a least direct gap of only 0.42 eV in PBEsol, the Raman strengths are rough, and in our test a gap of 1.2 eV gave ZnO the wrong strongest line. They grow fast as a gap narrows, so any error in the gap shows in them, and a laser of 2.33 eV that is near the real gap, or above it, gives other strengths, by resonance.", "A separate calculation of its harmonic spectrum, by frozen waves, found no imaginary mode at its own wavevectors.", "The remaining notes are on the crystal's structure and ground state.", "The magnetic order is undecided, since the lowest states are too close to rank with confidence. The spins lie 7.3 Å or more apart and hardly couple, so they would be paramagnetic at all but the lowest temperatures."]}, "run_times": {"this_property": ["r²SCAN+U finite-difference Γ-point phonons with their ground state (30 atoms, 36 k-points, spin-polarised): 81 min on 16 vCPUs (AMD EPYC).", "PBEsol single point (30 atoms, 36 k-points, spin-polarised): 23 s on 16 vCPUs (Intel Xeon).", "PBEsol DFPT Raman tensors and χ⁽²⁾ with their ground state, 2 runs (30 atoms, spin-polarised): 45 min (36 k-points, 4×4×4 k-mesh for the field's response in a reduced basis) and 63 min (80 k-points, 96-point k-mesh for the field's response in a reduced basis) on 16 vCPUs.", "PBEsol single point, 2 runs (30 atoms, spin-polarised): 14 s (36 k-points) and 38 s (120 k-points) on 16 vCPUs (AMD EPYC).", "PBEsol single point with band energies, 2 runs (30 atoms, 120 k-points, spin-polarised): 66 s (bands at 205 k-points) and 99 s (bands at 53 k-points) on 16 vCPUs.", "Together these used 51 vCPU-hours."]}}